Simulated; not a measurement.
{"formula": "Ba2AgTaO6", "space_group": "Fm-3m", "property": "refractive index and optical absorption", "method": {"name": "r²SCAN by independent particles, moved to HSE06's gap, without excitons, local fields, phonons or spin–orbit coupling", "program": "dft", "known_error": "We have no test on magnets, and in our tests on 54 other crystals with direct gaps over 1.2 eV, it missed the refractive index measured below the gap by 3% on average."}, "notes": ["The onsets share the error of HSE06's gap. We have no test on such magnets, and in our tests on 44 magnetic insulators of 3d metals HSE06 missed the measured gap by 0.7 eV on average.", "The remaining notes are on the crystal's structure and ground state.", "r²SCAN can choose the wrong magnetic order, or give one to a crystal that really has none."], "caution": "Some of these results are doubtful; see the notes after them.", "values": {"refractive_index_at_long_wavelengths": 3.57, "electronic_permittivity": 12.8, "refractive_index_at_589_nm": 3.01, "abbe_number": null, "onset_of_direct_absorption_at_1_per_μm_eV": 1.77, "onset_above_band_gap_eV": 0.08, "onset_of_direct_absorption_at_10_per_μm_eV": 1.77, "direct_absorption_at_589_nm_per_μm": 120, "efficiency_of_an_ideal_solar_cell_0.5_μm_thick_by_direct_absorption_percent": 26.1}, "structure": {"cell": {"a": 8.287}, "sites": [["Ag", "4a", 0, 0, 0], ["Ba", "8c", 0.25, 0.25, 0.25], ["Ta", "4b", 0.5, 0.5, 0.5], ["O", "24e", 0.2615, 0, 0]], "relaxed_in": "r²SCAN", "starting_structure": "a calculated one from the Alexandria database"}, "ground_state": {"method": "r²SCAN", "program": "dft", "energy_above_hull_meV_per_atom": 59, "magnetic_order": "antiferromagnetic"}, "notes_on_the_results": {"notes": ["Every transition is moved up by 1.05 eV, which makes the least direct gap 1.77 eV, as in HSE06. The band gap in HSE06 is 1.69 eV, and without phonons nothing is absorbed between the two.", "The transition across r²SCAN's least direct gap is allowed: its Kane energy 2|p|²/m is 1.78 eV, as a mean over polarisations. Several states lie at each end, and the Kane energy is summed over those at one end.", "Up to 9 eV, the mean ε₂, smoothed, has peaks of 62 at 1.9 eV, 2.5 at 3.1 eV, 3.0 at 4.4 eV and 8.7 at 7.2 eV.", "Light of 589 nm lies above the direct gap, so the index there is the real part of a complex one, which we haven't tested and which can change fast with the wavelength. The mean index doesn't rise from 656 nm to 486, where it is 7.98 and 0.58, so it has no Abbe number.", "Sunlight (AM1.5G) offers 22.6 mA/cm² above the band gap of 1.69 eV, of which a film 500 nm thick on a mirror, with no reflection at its front, absorbs 20.3 by direct transitions. With only the radiative loss of a perfect absorber with that gap, a film's efficiency would be 26.1%. That is as uncertain as the absorption near the edge.", "The shift exceeds the gap that it corrects, so the strength of the absorption near the edge is uncertain. Where that absorption is strong, the index is uncertain too, even at long wavelengths. In a magnet one shift for all transitions is crude, and those within an ion's own shell, which colour many such crystals, are missing. Its magnetic order, with its orbitals, has less symmetry than the given structure, and so adds to any difference between polarisations. Domains, or warmth, would average that part out.", "The order of its spins splits polarisations that the given structure makes alike, so the spread of the onsets is unsure, and the birefringence may owe something to that order.", "The remaining notes are on the crystal's structure and ground state.", "Without a U, the gap in r²SCAN of a compound with moments on an open d shell can be several times too narrow."]}, "run_times": {"this_property": ["HSE06 single point with band energies (20 atoms, 36 k-points, bands at 7 k-points, spin-polarised): 75 s on 16 vCPUs (AMD EPYC).", "r²SCAN single point with independent-particle optics, 2 runs (20 atoms, 196 k-points, spin-polarised): 28 s (1 k-point for the optics, 57 empty bands) and 20 min (91 empty bands) on 16 vCPUs (AMD EPYC).", "Together these used 5.7 vCPU-hours."]}}